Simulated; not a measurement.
{"formula": "RbCdSb", "space_group": "P6_3/mmc", "property": "electric field gradients and quadrupole couplings", "method": {"name": "r²SCAN+rVV10", "program": "dft", "known_error": "In our tests on 74 crystals, 83 quadrupole couplings of various elements lay typically 10% from the measured ones, and within 25% four times in five, though small ones can be far off."}, "notes": ["The gradients are for atoms at rest. Vzz is the tensor's principal value of largest size. A coupling is the size of eQVzz/h, for the isotope's tabulated quadrupole moment Q (Stone, IAEA, INDC(NDS)-0833, 2021).", "Spin–orbit coupling is left out, which can move the gradients at and beside Sb. In our tests it moved some heavy elements' by next to nothing, and Bi's in Bi₂Se₃ by over half.", "The remaining notes are on the crystal's structure and ground state.", "The ground state's two gaps alone don't show whether spin–orbit coupling has inverted the bands.", "With spin–orbit coupling a gap in r²SCAN+rVV10 is usually too narrow, unless the bands are inverted, so it needn't be nearer the real one than the gap without."], "caution": "The crystal's structure or ground state is in some doubt; see the notes after the results.", "values": {"sites": {"Rb": {"Vzz_1e21_V_per_m2": -1.3, "asymmetry": 0.0, "isotope": "87Rb", "quadrupole_coupling_size_MHz": 4.2, "highest_NQR_line_MHz": 2.1}, "Cd": {"Vzz_1e21_V_per_m2": 21.1, "asymmetry": 0.0}, "Sb": {"Vzz_1e21_V_per_m2": -17.9, "asymmetry": 0.0, "Vzz_axis": "along c", "isotope": "121Sb", "quadrupole_coupling_size_MHz": 235, "highest_NQR_line_MHz": 70.5}}}, "structure": {"cell": {"a": 4.831, "c": 10.785}, "sites": [["Rb", "2a", 0, 0, 0], ["Cd", "2c", "1/3", "2/3", 0.25], ["Sb", "2d", "1/3", "2/3", 0.75]], "relaxed_in": "r²SCAN+rVV10", "starting_structure": "a calculated one from the Open Quantum Materials Database"}, "ground_state": {"method": "r²SCAN+rVV10", "program": "dft", "energy_above_hull_meV_per_atom": 13, "magnetic_order": "none"}, "notes_on_the_results": {"notes": ["By Löwdin's projections, Sb's p orbital along the axis of Vzz holds 1.70 electrons, and the two across it 1.46 each on average. These counts move charge from anions to cations, so they compare only between sites with like neighbours, and to about 0.03 electron. In our tests such counts followed large changes of a gradient, but not always those of about 10%.", "The remaining notes are on the crystal's structure and ground state.", "The crystal lies 13 meV per atom above another structure of this formula, one built by analogy with a form of KCdSb, in space group P4/nmm.", "In r²SCAN+rVV10, a gap as narrow as this crystal's is often half the real one, or less."]}, "run_times": {"this_property": ["r²SCAN+rVV10 single point with electric field gradients (6 atoms, 256 k-points): 13 s on 4 vCPUs (Intel Xeon).", "r²SCAN+rVV10 single point (6 atoms, 256 k-points): 10 s on 4 vCPUs (Intel Xeon).", "Together these used 92 vCPU-seconds."]}}